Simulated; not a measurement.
{"formula": "MgCdZn2Se4", "space_group": "I-42m", "property": "point defect", "of": {"defect": "Li on Zn's site"}, "method": {"name": "HSE06 supercell at one k-point, with the atoms held where r²SCAN+rVV10 left them after a search in PBEsol, and corrected for its size", "program": "VASP 6.6.1, with our DFT code for the band gap and the permittivities, and pydefect 0.10.1 for the correction", "known_error": "Only two deep acceptors' levels were checked, which were 0.06 and 0.13 eV deeper than measured; it binds localised holes less deeply than our study in r²SCAN, by up to 2 eV in the widest gaps."}, "notes": ["Charges from +3 to −1 were calculated, in a supercell of 48 atoms whose images lie 10.9 Å apart. There, at one mean-value k-point, away from Γ, VASP relaxed 14 defect structures with PBEsol, and then, with r²SCAN+rVV10, the best at each charge that the defect held. A relaxation stops, often at its first step in the second functional, once it is predicted to gain under 4 meV more in the first or 8 meV in the second, and that gain is counted. One that runs out of steps may have up to 50 meV left. The size correction (after Kumagai and Oba) uses a static permittivity of 8.7 to 8.8 by axis.", "This Li has no valence electron left to give once the defect's charge is −1, so at +1 the further holes are on the host's atoms. Only the nearest neighbours are listed, so longer bonds may be left out.", "The remaining notes are on the crystal's structure and ground state.", "The gap in r²SCAN+rVV10 is typically 20 to 30% too narrow, by our tests."], "caution": "Some of these results are doubtful; see the notes after them.", "structure": {"cell": {"a": 5.795, "c": 11.774}, "sites": [["Mg", "2a", 0, 0, 0], ["Cd", "2b", 0, 0, 0.5], ["Zn", "4d", 0, 0.5, 0.25], ["Se", "8i", 0.2438, 0.2438, 0.1343]], "relaxed_in": "r²SCAN+rVV10", "starting_structure": "a calculated one from the Alexandria database"}, "values": {"host_band_gap_eV": 2.43, "stable_charges": null, "transition_levels": [{"charges": "+1/0", "above_valence_band_eV": null, "below_conduction_band_eV": null}, {"charges": "0/-1", "above_valence_band_eV": null, "below_conduction_band_eV": null}]}, "ground_state": {"method": "r²SCAN+rVV10", "program": "our DFT code", "energy_above_hull_meV_per_atom": 22, "magnetic_order": "none"}, "notes_on_the_results": {"notes": ["VASP then ran HSE06 on four of the defect's structures and on the perfect cell, with the atoms held. Those are the states that were stable in r²SCAN or might become so, and the hybrid hasn't tested any other charge. The valence-band top is the perfect cell's highest level, moved by r²SCAN's step from its k-point to the true top, and the gap of 2.4 eV is HSE06's by our DFT code.", "As the Fermi level rises through the gap, the defect's charge seems to go from +1 to 0, then −1. (+1/0) isn't settled: at a charge of 0, the study in r²SCAN, with self-interaction taken out, traps its hole, and the hybrid binds it less than that study does, and by under 0.6 eV if at all, on a structure from that study. The charge of +1 may not be stable at all, since the state at a charge of 0 may lie lower. (0/−1) isn't settled: at a charge of 0, the study in r²SCAN, with self-interaction taken out, traps its hole, and the hybrid binds it less than that study does, and by under 0.6 eV if at all, on a structure from that study. Whatever that state's energy, the charges +1 and −1 cross 0.13 eV above the valence-band top and 2.30 eV below the conduction-band bottom, so the acceptor level is at least that deep.", "Counting from the valence-band top, the study from r²SCAN+rVV10's energies, in the same gap, has (0/−1) at 0.36 eV. That study's energy at a charge of 0 isn't plain r²SCAN's, whose self-interaction tends to spread a carrier. The trapped hole's energy is taken from its orbital, as calculated in the same structure without that carrier.", "At a charge of −1, it has 4 Se at 2.50 Å, where Zn had 4 Se at 2.46 Å. At a charge of +1, it has 4 Se at 2.38 to 2.55 Å, where Zn had 4 Se at 2.46 Å, and lies 0.6 Å off the site, and 2 Se atoms have moved 0.8 Å off their sites, and two Se have formed a bond of 2.44 Å.", "With self-interaction taken out, the study in r²SCAN traps a hole 0.36 eV from the valence-band top, at a charge of 0. Methods can differ by half an eV or more on such a carrier, even on one structure.", "These further numbers aren't settled. A state at a charge of 0 isn't counted, since a carrier is bound less than in r²SCAN with its self-interaction taken out. If it is counted, then by HSE06's own states, at +1, 0 and −1, (+1/0) lies 0.11 eV above the valence-band top, and (0/−1) lies 0.15 eV above the valence-band top. The energy of so spread a hole depends on the cell. At its one k-point, the perfect crystal's highest filled level lies 0.27 eV below the valence-band top, and the hole gains up to 0.11 eV by exchange with itself.", "No starting structure put a second hole into the first one's distortion, so a state with two may lie lower than any here, which would deepen its level or add one.", "HSE06 often makes so wide a gap too narrow, by a few tenths of an eV or, in the widest, by over 2 eV, so levels may lie further from one edge or both than is given, and one just inside the true gap may be missed."]}, "run_times": {"this_property": ["Our DFT code, r²SCAN single point, 2 runs (8 atoms): 9 s (75 k-points) and 13 s (200 k-points) on 4 vCPUs (AMD EPYC).", "Our DFT code, r²SCAN single point with band energies, 2 runs (8 atoms, 75 k-points): 9 s (bands at 3 k-points) and 21 s (bands at 49 k-points) on 4 vCPUs (AMD EPYC).", "Our DFT code, HSE06 single point with band energies (8 atoms, 75 k-points, bands at 1 k-point): 51 s on 16 vCPUs (AMD EPYC).", "Our DFT code, r²SCAN single point with band energies (8 atoms, 5×5×5 k-mesh, bands at 4 k-points): 11 s on 4 vCPUs (AMD EPYC).", "Our DFT code, r²SCAN DFPT Γ-point phonons, permittivity and Born charges with their ground state (8 atoms, 75 k-points, 6×6×6 k-mesh for the density and further k-points of its own for the field's response): 40 s on 16 vCPUs (AMD EPYC).", "pydefect, finite-size charge corrections, 22 runs: 1 to 4 s each on 4 vCPUs (AMD EPYC), summing to 41 s.", "Its runs, timed or not, include those on the perfect crystal, and the semilocal search for the defect's structures."]}}